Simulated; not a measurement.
{"formula": "TiV2Ru3", "space_group": "P4/mmm", "property": "magnetic ground state among collinear orders", "method": {"name": "r²SCAN", "program": "dft", "known_error": "On metals of V to Ni other than oxides and halides in our tests, it told rightly whether a magnet has a net moment or is an antiferromagnet in 82 of 96, made strong magnets' net moments 14% too large on average, and gave moments to 13 of 22 that have no magnetic order. Its competing phases and elements may have used any of our builds. Put on one zero, their energies agreed within 0.13 meV per atom in nine of ten, but about one magnetic run in fifty ended in another state."}, "notes": ["The moments are spins alone, and a site's is that within a sphere whose radius is about 0.4 of its atom's shortest bond.", "A label such as Ru2 counts that element's sites, in the structure's order.", "The polarisation is averaged over about 0.1 eV.", "Moments that are too large can reverse the polarisation's sign, as they do in iron.", "In our tests r²SCAN made most magnetic metals' net moments too large, a few by over half. A weak moment can be several times too large, and even a large one may not be real."], "caution": "Some of these results are doubtful; see the notes after them.", "values": {"magnetic_order": "ferromagnetic", "kind_of_order_is_decided_in_this_method": true, "net_moment_μB_per_formula_unit": 1.4, "magnetisation_T": 0.2, "site_moments_μB": {"Ti": 0.05, "V": [1.08, 0.35], "Ru2": -0.1}, "spin_polarisation_at_fermi_level_percent": 55, "list_of_orders_from_another_structure_or_filling": [{"order": "parallel spins", "energy_meV_per_magnetic_atom": 0}, {"order": "spins opposed in none of the V–V pairs at 2.99 Å, none at 3.01 Å, none at 4.25 Å and all at 6.08 Å", "energy_meV_per_magnetic_atom": 12.5}, {"order": "spins opposed in all of the V–V pairs at 2.99 Å, none at 3.01 Å, half at 4.25 Å and all at 6.08 Å", "energy_meV_per_magnetic_atom": 26}, {"order": "spins opposed in none of the V–V pairs at 2.99 Å, half at 3.01 Å, 3/4 at 4.25 Å and none at 6.08 Å", "energy_meV_per_magnetic_atom": 27}]}, "structure": {"cell": {"a": 3.027, "c": 9.011}, "sites": [["Ti", "1a", 0, 0, 0], ["V", "2g", 0, 0, 0.3371], ["Ru", "1d", 0.5, 0.5, 0.5], ["Ru", "2h", 0.5, 0.5, 0.1708]], "relaxed_in": "r²SCAN", "starting_structure": "a calculated one from the Alexandria database"}, "ground_state": {"method": "r²SCAN", "program": "dft", "energy_above_hull_meV_per_atom": 30}, "notes_on_the_results": {"notes": ["By their coarse meshes of k-points, the list's energies can be several meV off.", "The runs in the list of orders had another structure, spin state or filling of the orbitals than the ground state, so their energies don't measure the coupling of its spins.", "This is the lowest state found from 14 collinear starts. The list's distances and energies, per magnetic atom, are from rougher runs with fewer k-points, on the structure to which parallel spins first relaxed. With the two compared states relaxed and with the full k-points, the best other state (spins opposed in all of the pairs at 2.99 Å, none at 3.01 Å and all at 4.25 Å) lies 19.3 meV per magnetic atom higher. The list leaves out further states. The atoms that count as magnetic here are half of the V.", "Parallel spins end 21 meV per magnetic atom lower from a later start than from their first one, which may come from another structure, other moments or another filling of the orbitals.", "A distortion to a lower symmetry strains the crystal by up to 0.5% and shifts atoms by up to 0.09 Å, which is averaged out in the structure that is given."]}}